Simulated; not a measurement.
{"formula": "La3Zn3Ge2SbO14", "space_group": "P321", "property": "piezoelectric response", "method": {"name": "r²SCAN, from the Berry phases and stresses of strained cells, the Born charges and the vibrations at Γ, at 0 K", "program": "dft", "known_error": "In our tests of r²SCAN on three crystals like wurtzite, d₃₃ was 2 to 20% from the measured one, and a soft crystal's coefficients, or those whose electrons' and atoms' parts largely cancel, can be much further off."}, "notes": ["The values leave out spin–orbit coupling.", "The remaining notes are on the crystal's structure and ground state.", "The gap in r²SCAN is typically 20 to 30% too narrow, by our tests."], "structure": {"cell": {"a": 8.328, "c": 5.238}, "sites": [["La", "3e", 0.4213, 0, 0], ["Zn", "3f", 0.7633, 0, 0.5], ["Ge", "2d", "1/3", "2/3", 0.5502], ["Sb", "1a", 0, 0, 0], ["O", "2d", "1/3", "2/3", 0.2169], ["O", "6g", 0.0837, 0.2238, 0.2192], ["O", "6g", 0.1516, 0.6811, 0.6994]], "relaxed_in": "r²SCAN", "starting_structure": "a measured one from the Crystallography Open Database"}, "values": {"largest_longitudinal_e_C_per_m2": null, "largest_longitudinal_d_pC_per_N": null, "largest_shear_d_pC_per_N": null, "size_of_hydrostatic_d_pC_per_N": null, "largest_longitudinal_g_mV_m_per_N": null, "largest_thickness_coupling_k2_percent": null, "largest_shear_thickness_coupling_k2_percent": null, "largest_clamped_film_e31f_C_per_m2": null, "largest_harvesting_figure_GPa": null, "e_C_per_m2": null, "d_pC_per_N": null}, "ground_state": {"method": "r²SCAN", "program": "dft", "energy_above_hull_meV_per_atom": 3, "magnetic_order": "none"}, "notes_on_the_results": {"notes": ["No reliable coefficients were found. A vibration at Γ is imaginary, at 57i cm⁻¹, so in r²SCAN the crystal would distort, unless zero-point motion or heat holds it. The response to a strain is given only at a minimum. That vibration's kinetic energy is 72% O and 24% La. Moving the atoms along the vibration at 57i cm⁻¹ would lower the space group to P3.", "The remaining notes are on the crystal's structure and ground state.", "The crystal's relaxation began in space group C2 with 23 atoms in the primitive cell, and ended within 0.03 Å of the higher symmetry of space group P321."]}, "run_times": {"this_property": ["r²SCAN DFPT Γ-point phonons, permittivity and Born charges with their ground state (23 atoms, 32 k-points, further k-points of its own for the field's response): 85 s on 16 vCPUs (AMD EPYC)."]}}